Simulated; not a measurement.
{"fragment": "Zn(C2H5)2I", "formula": "ZnC4H10I", "face": "Mo(110)", "about": "Part of a network of reactions for the thermal atomic layer deposition of Mo on itself. The slab was cut from the crystal at rev-vdW-DF2's lattice (a = 3.149 Å), and is 6.7 Å thick, with its lowest 50% of atoms held. In rev-vdW-DF2's tests of this slab with Cl, CO and an adatom, a finer k-mesh than the energies' moved an energy of adsorption by up to 0.03 eV (1.5%), a wider cell (where the site was the same) by 0.02 eV (0.8%), and more held layers by 0.02 eV (0.9%), where the percentages are of those energies' mean size. ", "method": "Plane-wave PAW DFT. rev-vdW-DF2 made the structures and vibrations, from starts that learned potentials proposed, and r²SCAN+rVV10, optB88-vdW and RPBE are single points on those structures. optB88-vdW is close kin to rev-vdW-DF2, so their agreement shows little, and RPBE has no dispersion, so it binds large fragments too weakly. A star marks what is adsorbed. Each fragment is alone in its cell on a clean face, where a film that grows is crowded and rough. Energies are electronic, with no zero-point energy unless they say so. The slab is Mo64, with its lowest 32 atoms held, in a cell of 1.12 nm² by 25 Å, with a dipole correction. Its k-mesh is 2×2 shifted for structures and 3×3 for energies, which are extrapolated from a Gaussian smearing of 0.2 eV. Each energy had a search for lower electronic states. rev-vdW-DF2's also tested for a magnet, and the other methods have spin only where it found one. Free molecules and solids were relaxed in rev-vdW-DF2 too, in cells and meshes of their own, and each method has one cutoff for them and the slab. Atoms count as bonded within 1.22 times the sum of their covalent radii plus 0.1 Å, and hollows of different stacking aren't told apart. Wavenumbers are with the slab held still, so by the reduced mass the stretch of a bond to one of its atoms is too low, by up to about half where that atom is much the lighter.", "search": "The learned potential PET-MAD relaxed 112 starts, which were made by docking it at random sites. Another learned potential relaxed 144 more starts. DFT relaxed 3 of the proposed structures.", "known_errors": ["Against 9 binding energies of H, O and small molecules on Ru, Rh and Ir, derived from measurements, the mean absolute error was 0.33 eV (29% of the mean size) in rev-vdW-DF2, 0.49 (43%) in r²SCAN+rVV10, 0.33 (29%) in optB88-vdW and 0.29 (25%) in RPBE. In rev-vdW-DF2, all of them were too strong. RPBE's error is mostly that of NH₃ and two alkanes, which it binds too weakly or not at all. In rev-vdW-DF2, 7 differences between them of over 0.2 eV (0.61 on average) were 25% off, and 100% had the right sign. So rev-vdW-DF2 missed our pass mark (0.2 eV and 25%, with differences under 50% off and 85% right in sign). Trends between faces are barely tested. No measured case had a halogen, a precursor or a large ligand, or was on Mo or a compound.", "In all 26 whole reactions that were checked against tabulated enthalpies (of metal halides, carbonyls and RuO₄), all four methods put the way from the gaseous precursor to the film too far uphill, by a mean 1.6 to 1.9 eV a molecule (47% to 57% of the mean size). Their spread doesn't show this error, and how it's shared among the steps is unknown.", "A random 75 early fragments were searched again, about three times as hard and from another seed. In rev-vdW-DF2 that found a state over 0.1 eV lower (3% of a mean formation energy) in 6 of them, by at most 0.8 eV. The larger ones among them had had about 50 to 65 starts on PET-MAD, where later ones have 112."], "first_starts_that_became_something_else_on_PET-MAD": {"Zn(C2H5)2* + I*": 77, "Zn(C2H5)* + C2H5* + I*": 34, "ZnI* + 2 C2H5*": 1}, "outcome": "No minimum was found in which it stays whole. In rev-vdW-DF2 the lowest of its starts relaxed to Zn(C2H5)* + C2H5* + I*.", "doubts": ["Some of these results are doubtful; see the notes after them."], "notes_on_the_results": {"doubts": ["It has a pose in rev-vdW-DF2 that counts as broken, though its Zn–I distance is only 3.39 Å, so whether it stays whole depends on where a bond is taken to end."]}, "run_times": ["a search for a fragment's poses with the learned potential PET-MAD (80 atoms): 419 s on 16 vCPUs (AMD EPYC).", "relaxations with a learned potential, and not DFT (80 atoms): 50 s on one shared H100.", "rev-vdW-DF2 relaxation of a slab, 4 runs (64 to 80 atoms): 29 to 1,035 s each on 16 vCPUs (AMD EPYC, Intel Xeon).", "rev-vdW-DF2 single point on a slab, with a search for lower electronic states, 2 runs (64 atoms): 20 to 281 s each on 16 vCPUs (AMD EPYC).", "r²SCAN+rVV10 single point on a slab, with a search for lower electronic states (64 atoms): 166 s on 16 vCPUs (AMD EPYC).", "optB88-vdW single point on a slab, with a search for lower electronic states (64 atoms): 41 s on 16 vCPUs (AMD EPYC).", "RPBE single point on a slab, with a search for lower electronic states (64 atoms): 45 s on 16 vCPUs (AMD EPYC)."]}